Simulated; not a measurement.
{"formula": "CuAlTe2", "space_group": "I-42d", "property": "an insulator's quasiparticle gap, as photoemission measures it", "method": {"name": "G₀W₀, starting from the crystal as relaxed in r²SCAN+rVV10", "program": "dft", "settings": {"start": "PBE"}, "as_run": ["G₀W₀ from PBE, by the DFT code, on the structure that r²SCAN+rVV10 relaxed in the DFT code, with the screening's full dependence on frequency and without spin–orbit coupling or phonons."], "by_quantity": ["band gap, least direct gap: G₀W₀ from PBE"], "in_general": "One step of many-body perturbation theory corrects a starting functional's band edges for screened exchange and correlation. Excitons, phonons and spin–orbit coupling, which usually lower absorption edges, are left out. Started from r²SCAN it averaged 0.1 eV above 24 simple solids' measured gaps, and started from HSE06 0.3, scattering by 0.2. Those tests extrapolated the basis, where this calculation takes the DFT code's correction for it, and their errors needn't hold where compact d or f levels form a band edge. The DFT code calculates the quasiparticle levels. Our own scripts extrapolate them in k-points, apply the DFT code's correction for the incomplete basis, interpolate the corrections onto the crystal's denser bands, and for heavy atoms may estimate spin–orbit coupling from its effect in r²SCAN.", "caveats": ["One step of GW depends on its start. From PBE it usually leaves gaps too narrow, most with shallow filled d levels, or where it more than doubles PBE's gap."]}, "notes": ["G₀W₀ from PBE, by the DFT code, on the structure that r²SCAN+rVV10 relaxed in the DFT code, with the screening's full dependence on frequency and without spin–orbit coupling or phonons."], "caution": "Some of these results are doubtful; see the notes after them.", "values": {"band_gap_by_G₀W₀_from_PBE_in_eV": 2.26, "least_direct_gap_by_G₀W₀_from_PBE_in_eV": 2.26, "excess_of_the_least_direct_gap_over_the_band_gap_by_G₀W₀_from_PBE_in_eV": 0}, "structure": {"cell": {"a": 6.014, "c": 11.955}, "sites": [["Cu", "4a", 0, 0, 0], ["Al", "4b", 0, 0, 0.5], ["Te", "8d", 0.2408, 0.25, 0.125]], "relaxed_in": "r²SCAN+rVV10", "starting_structure": "a calculated one from the Materials Project"}, "notes_on_the_results": {"notes": ["Band gap by G₀W₀: 2.26 eV, direct, at Γ.", "In PBE, G₀W₀'s two edge states lie 1.22 eV apart. With bare exact exchange in place of PBE's exchange and correlation they would lie 8.9 eV apart, so screening takes back 6.7 eV. The quasiparticles' weights Z are 0.74 at the top and 0.78 at the bottom.", "Convergence: 108 k-points, with the screening and the empty bands cut off at 100 eV, give an unconverged 1.99 eV between the final edge states. Extrapolating the mesh, from 32 and 108 points, changes that by +0.02 eV. The DFT code's own correction for the incomplete basis, taken from two further runs on that finer mesh, one without it and one with it and with the program's own choice of bands and screening cutoff, changes those states' separation by +0.25 eV. The numerical error is about ±0.25 eV, mostly from the basis. That error's share from the basis isn't measured for this crystal, but is taken as 40% of the correction, and at least 0.25 eV.", "The compact d levels of Cu converge very slowly with the basis in GW, so where they form a band edge, the gap rests on the DFT code's correction for that basis, and may be off by a few tenths of an eV. Spin–orbit coupling narrows r²SCAN's gap by 0.15 eV."], "on_the_method": {"caveats": ["The compact d levels of Cu converge very slowly with the basis in GW, so where they form a band edge, the gap rests on the DFT code's correction for that basis, and may be off by a few tenths of an eV.", "The numerical error is about ±0.25 eV, mostly from the basis. That error's share from the basis isn't measured for this crystal, but is taken as 40% of the correction, and at least 0.25 eV."], "uncertainty_of_the_calculation": {"band gap": "0.25 eV"}}}, "run_times": {"this_calculation": ["G₀W₀@PBE quasiparticle energies with their ground state, 2 runs (8 atoms, 545 bands, 100 eV screening cutoff): 2.7 min (16 k-points) and 6.0 min (32 k-points) on 4 vCPUs (AMD EPYC).", "G₀W₀@PBE quasiparticle energies with their ground state (8 atoms, 108 k-points, 545 bands, 100 eV screening cutoff): 24 min on 16 vCPUs (AMD EPYC).", "r²SCAN+rVV10 single point with band energies, 2 runs (8 atoms, 75 k-points): 7 s (bands at 17 k-points) and 8 s (bands at 6 k-points) on 4 vCPUs (AMD EPYC).", "G₀W₀@PBE quasiparticle energies without the basis correction, with their ground state (8 atoms, 108 k-points, 545 bands, 100 eV screening cutoff): 2.9 min on 16 vCPUs (Intel Xeon).", "G₀W₀@PBE quasiparticle energies with the basis correction, with their ground state (8 atoms, 108 k-points, 340 bands, 100 eV screening cutoff): 2.8 min on 16 vCPUs (Intel Xeon).", "r²SCAN single point, 2 runs (8 atoms): 8 s (75 k-points) and 12 s (200 k-points) on 4 vCPUs (AMD EPYC).", "r²SCAN single point with band energies, 2 runs (8 atoms, 75 k-points): 7 s (bands at 27 k-points) and 10 s (bands at 49 k-points) on 4 vCPUs (AMD EPYC).", "r²SCAN+SOC single point with band energies (8 atoms, 75 k-points, with a search for the band edges over many further k-points): 13 s on 16 vCPUs (AMD EPYC).", "Together these used 8.5 vCPU-hours."]}}